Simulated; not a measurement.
{"formula": "Ba2CrMoO6", "space_group": "I4/mmm", "property": "relaxed structure and formation energy", "method": {"name": "r²SCAN+U (U = 1 eV on Cr and 2.7 eV on Mo)", "program": "dft", "known_error": "On oxides and halides with a U in our tests, it missed measured formation enthalpies by 0.03 eV per atom and volumes by 1% on average. Its competing phases and elements may have used any of our builds. Put on one zero, their energies agreed within 0.13 meV per atom in nine of ten, but about one magnetic run in fifty ended in another state."}, "notes": ["A learned potential took the relaxation's first steps, and DFT finished it. No distortion of lower symmetry was looked for, except any that an order of spins or orbitals brings, so the crystal may be unstable against one.", "The hull is built from a list of measured and predicted phases of these elements, in the same method. Most of those were relaxed by a learned potential and then loosely by DFT, which in a few left the potential's cell as it was.", "The energies of the metals with a U, and of O₂, F₂ and Cl₂, each have a shift that is fitted to measured formation enthalpies.", "A label such as O1 counts that element's sites, in the structure's order.", "The formation energy is relative to bcc Ba, Cr's fitted energy, Mo's fitted energy and O₂'s fitted energy.", "Our list of phases has no other structure of this formula, so none was compared.", "The relaxed crystal is itself among the listed phases, one from the Materials Project.", "Its gap is called direct or indirect in the zone of the magnetic cell, which is twice as large as the crystal's primitive cell and folds its bands.", "The gap in r²SCAN+U may be too narrow, but a U on Mo or W can also open a gap in a crystal that is really a metal.", "r²SCAN+U can choose the wrong magnetic order, or give one to a crystal that really has none."], "caution": "Some of these results are doubtful; see the notes after them.", "structure": {"cell": {"a": 5.722, "c": 7.873}, "sites": [["Ba", "4d", 0, 0.5, 0.25], ["Cr", "2a", 0, 0, 0], ["Mo", "2b", 0, 0, 0.5], ["O", "4e", 0, 0, 0.2566], ["O", "8h", 0.2494, 0.2494, 0]], "relaxed_in": "r²SCAN+U (U = 1 eV on Cr and 2.7 eV on Mo)", "before_relaxation": {"source": "a calculated one from the Materials Project", "space_group": "I4/mmm", "cell": {"a": 5.81, "c": 8.006}, "sites": [["Ba", "4d", 0, 0.5, 0.25], ["Cr", "2a", 0, 0, 0], ["Mo", "2b", 0, 0, 0.5], ["O", "4e", 0, 0, 0.2562], ["O", "8h", 0.25, 0.25, 0]]}}, "values": {"formation_energy_eV_per_atom": -2.699, "energy_above_hull_meV_per_atom": 14, "band_gap_eV": 0.82, "gap_is_direct": true, "least_direct_gap_eV": 0.82, "density_g_per_cm3": 6.68, "volume_Å3_per_atom": 12.89, "magnetic_order": "antiferromagnetic", "kind_of_order_is_decided_in_this_method": true, "net_moment_μB_per_formula_unit": 0.0, "dimensions_of_bonding": 3, "is_polar": false, "nearest_neighbours_Å": {"Mo–O": 1.92, "Cr–O": 2.02, "Ba–O": 2.82}, "neighbours": {"Ba": "12 O (8 at 2.82 and 4 at 2.86 Å) [BaO₁₂ cuboctahedron]", "Cr": "6 O at 2.02 Å [CrO₆ octahedron]", "Mo": "6 O (2 at 1.92 and 4 at 2.03 Å) [MoO₆ octahedron]", "O1": "1 Mo at 1.92 Å, 1 Cr at 2.02 Å (Mo–O–Cr 180°) and 4 Ba at 2.86 Å", "O2": "1 Cr at 2.02 Å, 1 Mo at 2.03 Å (Cr–O–Mo 180°) and 4 Ba at 2.82 Å"}, "shortest_distances_of_other_pairs_Å": {"Ba–Cr": 3.47, "Ba–Mo": 3.47, "Ba–Ba": 3.94, "Cr–Mo": 3.94}, "lowest_mixture_of_other_formulas": [{"formula": "Ba3Cr2MoO9", "space_group": "P6_3/mmc", "share_of_atoms": 0.75, "formation_energy_eV_per_atom": -2.736, "structure_is_from": "the Materials Project"}, {"formula": "BaMoO3", "space_group": "P4/mmm", "share_of_atoms": 0.25, "formation_energy_eV_per_atom": -2.641, "structure_is_by_analogy": true}], "energy_above_that_mixture_meV_per_atom": 14}, "notes_on_the_results": {"notes": ["Through its 12 O, Ba shares faces with 6 Ba, 4 Cr and 4 Mo, and corners with 12 Ba. Through its 6 O, Cr shares faces with 8 Ba, and corners with 6 Mo. Through its 6 O, Mo shares faces with 8 Ba, and corners with 6 Cr.", "Occupations of the d shells' natural orbitals, out of 1 for each spin, with U = 1 eV on Cr and 2.7 eV on Mo: Cr, majority 0.98, 0.97 × 2, 0.30, 0.29 and minority 0.23, 0.22, 0.14, 0.11 × 2; Mo, majority 0.98, 0.39, 0.37 × 2, 0.36 and minority 0.37, 0.35, 0.32 × 2, 0.27.", "The electrons with a U may settle in several states, and this is the lowest that a search found in this cell."]}, "run_times": {"relaxation_and_ground_state": ["r²SCAN+U single point, 15 runs: from 6 s (10 atoms, 5×5×5 k-mesh, spin-polarised, light settings) to 22 s (10 atoms, 8×8×8 k-mesh, spin-polarised) on 4 vCPUs (AMD EPYC), summing to 3.4 min.", "r²SCAN+U single point, 2 runs (20 atoms, spin-polarised): 10 s (64 k-points, light settings) and 12 s (150 k-points) on 16 vCPUs (AMD EPYC).", "r²SCAN+U search for the lowest filling of the orbitals, 2 runs (spin-polarised, light settings): 9 s (20 atoms, 18 k-points) and 83 s (10 atoms, 3×3×3 k-mesh) on 4 vCPUs (AMD EPYC).", "r²SCAN+U relaxation (10 atoms, 5×5×5 k-mesh, spin-polarised, 7 steps): 17 s on 4 vCPUs (AMD EPYC).", "r²SCAN+U relaxation (20 atoms, 72 k-points, spin-polarised, 7 steps): 18 s on 16 vCPUs (AMD EPYC).", "r²SCAN+U single point with band energies, 2 runs (20 atoms, 150 k-points, spin-polarised): 12 s (bands at 11 k-points) and 24 s (bands at 80 k-points) on 16 vCPUs (AMD EPYC).", "Together these used 41 vCPU-minutes."]}}